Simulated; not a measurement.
{"formula": "BaSrCa2Au", "space_group": "P4/mmm", "property": "optical response and colour of a metal", "method": {"name": "r²SCAN", "program": "dft", "known_error": "In our tests on 21 metals, its reflectance near 633 nm missed the measured one by 4 percentage points in the median, but by 19 to 28 in copper, TiN and AuAl₂, and in an earlier test by 38 in VN."}, "notes": ["The spectrum is that of independent particles, without local fields or spin–orbit coupling. The free electrons' damping isn't calculated, but taken as 0.1 eV. The transitions between bands are smeared by 0.1 eV, and their lifetimes, which would smooth peaks and dips, are left out.", "A reflectance is a flat surface's at normal incidence, and the colour is that of its mirror reflection in daylight. They and ε are means over polarisations. The film is free-standing and has that mean ε, and the sunlight is AM1.5G. The sphere is far smaller than the wavelength, and a value for a range is a mean over photon energy. The dip is the lowest clear local minimum from 390 to 750 nm, and its place is only rough.", "r²SCAN puts the filled d bands of Au too high, so any transitions from them begin too low, in a true metal by some tenths of an eV.", "The lowest plasmon is taken as the first energy at which ε₁ rises through zero with an ε₂ under 2, or under 5 if that zero is sharp. The strongest peak of energy loss can lie far higher."], "values": {"unscreened_plasma_energy_of_free_electrons_eV": 2.92, "least_unscreened_plasma_energy_over_polarisations_eV": 2.76, "polarisation_of_plasmon_and_onset": "along c", "lowest_plasmon_eV": 3.8, "interband_onset_eV": null, "width_of_clear_window_above_plasmon_eV": 0.18, "reflectance_percent": {"450 nm": 58, "550 nm": 60, "633 nm": 67, "650 nm": 68}, "permittivity_at_633_nm": {"ε1": -7.6, "ε2": 6.3}, "dip_in_reflectance": {"wavelength_nm": 480, "reflectance_percent": 53}, "interband_ε2": {"0.5 eV": 54, "0.75 eV": 40, "1 eV": 26, "1.25 eV": 19, "1.5 eV": 13, "2 eV": 5.8, "3 eV": 2.6, "5 eV": 2.4}, "plasmonic_quality_−ε1/ε2_at_633_nm": 1.2, "colour_CIELAB": {"L*": 82, "a*": 5, "b*": 4, "C*": 7}, "sunlight_absorbed_by_an_opaque_piece_percent": 35, "daylight_through_a_10_nm_film_percent": 56, "width_of_hyperbolic_range_eV": 0.0, "absorption_of_a_small_sphere_in_water_um2_per_um3": {"400 to 700 nm": 59, "700 to 1350 nm": 7.3}, "mean_interband_ε2_from_800_to_2500_nm": 29}, "structure": {"cell": {"a": 5.951, "c": 6.295}, "sites": [["Ba", "1a", 0, 0, 0], ["Sr", "1c", 0.5, 0.5, 0], ["Ca", "2e", 0, 0.5, 0.5], ["Au", "1b", 0, 0, 0.5]], "relaxed_in": "r²SCAN", "starting_structure": "a calculated one from the Alexandria database"}, "ground_state": {"method": "r²SCAN", "program": "dft", "energy_above_hull_meV_per_atom": 59, "magnetic_order": "none"}, "notes_on_the_results": {"notes": ["The free electrons' plasma energy is 2.92 eV (2.8 across c and 3.2 along c). The plasmon is given for light polarised along c, where the crystal conducts best. That polarisation's ε₁ first rises through zero at 0.51 eV, but with an ε₂ of 45 that is too damped to count as a plasmon. The lowest zero that is sharp, or has little loss, is the plasmon at 3.80 eV. By axis, the lowest plasmons are: 4.04 eV across c and 3.80 eV (a zero at 0.51 eV is too damped) along c.", "Up to 8 eV, the mean ε₂ of the transitions between bands has a local peak of 3.9 at 5.6 eV. For light polarised along c, the ε₂ of the transitions between bands is already over 1 at 0.3 eV, the lowest energy that is looked at, so no onset is given. But it falls under 1 higher up. Counting only energies below 5 eV, it stays there longest from 3.49 eV, and that stretch ends at 3.99 eV. It stays under 1 from the plasmon up to 3.99 eV, which is a clear window of 0.18 eV.", "At 633 nm, depending on the polarisation, it reflects 70% across c and 62% along c, a contrast of 9 points by the unrounded values.", "Between 0.5 and 5 eV, a small sphere of it in water absorbs with its most prominent peak at 3.33 eV, where its cross-section for each volume is 114 μm² per μm³ and ε is −2.4 + 1.5i for the polarisation that absorbs most. The sphere's plasmon needs ε₁ near −3.5 and a small ε₂.", "From 7.49 eV to 7.81 eV, ε₁ is negative for one polarisation and positive for another, and that is the widest of several such stretches. But to count as hyperbolic it has to be larger in size than ε₂ in both, and no such range is 0.05 eV wide. Within that stretch it comes nearest at 7.64 eV, where ε is −0.08 + 1.0i across c and 0.11 + 0.89i along c."]}, "run_times": {"this_property": ["r²SCAN single point with independent-particle optics (5 atoms, 250 k-points, 109 bands, k·p interpolation between the k-points): 92 s on 4 vCPUs (Intel Xeon)."]}}